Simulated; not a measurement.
{"property": "migration barrier of a dopant or an impurity", "host": "Ge", "host_structure": "diamond-cubic", "guest": "As", "defect": "interstitial As", "charge": 0, "unpaired_electrons": 1, "choice_of_charge": "A rough first look in r²SCAN tried the charges +3, +1, 0 and −1. This one was taken as the lowest of those over part of the gap. It needn't be the stable one at a given Fermi level.", "definition": "The highest point of the lowest path that was found on which the guest can travel without end in at least one direction, counted from the defect's lowest form (a form is a relaxed local minimum), at a fixed charge and spin. As for diffusion in equilibrium, the path needn't pass through that form, though a guest that starts there has to get out of it first. The guest may take a host atom's site while that atom stays beside it (within 3.3 Å for the lowest form, unless the path has a lower one, and about 4.7 Å on the way, or 0.3 Å more in the larger cell). It leaves out the energy to form the defect, and any trapping at others.", "method": "Plane-wave PAW DFT in our DFT code, on the host's r²SCAN lattice, with the supercell fixed and all atoms free. Forms were relaxed from many starts and joined by climbing-image elastic bands, in r²SCAN at 420 eV, in 64 sites with 2×2×2 k-points. The search then went on from its low forms and hops in 216 sites with one mean-value k-point. In all it took 94 relaxations and 69 bands in r²SCAN. r²SCAN's barrier is from single points on the deciding structures, at 520 eV with 2×2×2 k-points. HSE06's adds to each of those the change from r²SCAN to HSE06 in the 64-site cell, where both relaxed the forms and the bands. HSE06 had no search of its own. The number of unpaired electrons was held, and a path on which it changes could be lower. There is no zero-point, thermal, spin–orbit or added dispersion term.", "known_errors": "Against measured barriers of interstitials, r²SCAN missed 13 in covalent semiconductors, mostly silicon, by 0.11 eV on average (at worst 0.75 too low); 5 of H, Li and He in TiO₂, SnO₂ and In₂O₃ by 0.42 eV on average (at worst 1.15 too low); and 10 loosely measured ones, most in nitrides, by 0.43 eV on average (at worst 1.15 too low). HSE06 did about as well. None was of a halogen or in HfO₂, ZrO₂ or Al₂O₃, and a measured barrier can include trapping or be along a harder direction. The search can miss a lower form or path. A second one, with other random starts and twice the effort, moved 3 of 97 barriers by over 0.1 eV. VASP, on the same structures, came within 0.02 eV of 18 r²SCAN barriers of closed-shell defects in hosts with a gap, on average, and 0.11 at worst.", "migration_barrier_eV": {"r2SCAN": 0.09, "HSE06": 0.12}, "r2SCAN_barrier_is_for_travel": "in all three dimensions", "directions": {"about": "These are r²SCAN's as relaxed, and those by extent count from form A. Directions and planes are in the conventional cell, and stand for their equivalents, which together may span more dimensions than one path does. All but the lowest had a lighter search, and so are upper bounds.", "r2SCAN_barriers_by_extent_of_travel_eV": {"in all three dimensions": 0.08}}, "path": {"about": "Structures and energies here are r²SCAN's as relaxed, before the final single points, and energies count from form A. A letter stands for all of a form's copies by symmetry, and a hop may be taken either way. Up to five of the lowest forms are listed, with those on the path. Other atoms than those named may lie well off their sites.", "forms": {"A": {"r2SCAN_energy_eV": 0.0, "is": "As between the sites. Nearest to the guest are 3 Ge at 2.32 to 2.41 Å."}, "B": {"r2SCAN_energy_eV": -0.02, "is": "As between the sites. Nearest to the guest are 2 Ge at 2.32 to 2.33 Å and 1 Ge at 2.83 Å."}, "C": {"r2SCAN_energy_eV": 0.41, "is": "As between the sites. Nearest to the guest are 6 Ge at 2.52 to 2.56 Å."}, "D": {"r2SCAN_energy_eV": 0.43, "is": "As on a site of Ge, with a displaced Ge atom 2.5 Å from it. Nearest to the guest are 4 Ge at 2.48 to 2.50 Å."}, "E": {"r2SCAN_energy_eV": 0.61, "is": "As on a site of Ge, with a displaced Ge atom 3.0 Å from it. Nearest to the guest are 4 Ge at 2.46 to 2.53 Å and 1 Ge at 3.02 Å."}}, "hops": [{"hop": 1, "between": ["B", "A"], "largest_moves": "As by 1.1 Å", "r2SCAN_energies_along_it_eV": [0.03, 0.05, 0.0, 0.02, 0.02]}, {"hop": 2, "between": ["A", "B"], "largest_moves": "Ge by 1.2 Å and As by 0.6 Å", "r2SCAN_energies_along_it_eV": [0.0, 0.08, 0.0, 0.01, 0.02, -0.02], "is_the_highest": true, "its_moments_or_occupations_change_on_the_way": true}], "a_sequence_of_hops_that_repeats": [1, 2], "at_the_highest_saddle": "Nearest to the guest are 3 Ge at 2.30 to 2.40 Å."}, "r2SCAN_as_relaxed_by_sites_in_the_supercell_eV": {"64": 0.13, "216": 0.09, "64, for the larger cell's form and saddle": 0.1}, "structures": {"about": "The cells are the host's r²SCAN ones. The atoms are those within 4.5 Å of the guest, in Å from it, as r²SCAN relaxed them. The saddle needn't lie beside the lowest form.", "space_group": "Fd-3m (227)", "conventional_cell_ang": [[5.675, 0.0, 0.0], [0.0, 5.675, 0.0], [0.0, 0.0, 5.675]], "supercell_ang": [[0.0, -17.025, 0.0], [-17.025, 0.0, 0.0], [0.0, 0.0, -17.025]], "lowest_form": ["As 0.00 0.00 0.00", "Ge 2.13 -0.91 -0.19", "Ge -0.55 0.92 -2.14", "Ge -0.62 -2.13 0.94", "Ge -1.83 2.36 -0.62", "Ge -1.86 -0.61 2.41", "Ge 2.99 0.96 1.02", "Ge 1.18 2.18 2.21", "Ge -3.14 0.85 0.86", "Ge -0.27 3.64 0.81", "Ge -0.27 0.80 3.66", "Ge -1.79 -0.64 -3.50", "Ge -1.81 -3.53 -0.62", "Ge 2.78 -2.12 -2.12", "Ge 1.17 -3.34 2.19", "Ge 1.16 2.21 -3.37", "Ge -3.16 -2.02 -2.00"], "highest_saddle": ["As 0.00 0.00 0.00", "Ge -0.58 -2.17 0.50", "Ge 0.92 0.59 2.13", "Ge -2.13 0.59 -0.94", "Ge 2.37 1.85 0.60", "Ge -0.63 1.86 -2.40", "Ge 2.18 -1.16 -2.22", "Ge 1.00 -3.01 -1.04", "Ge 0.85 3.15 -0.88", "Ge 3.64 0.28 -0.82", "Ge 0.79 0.28 -3.67", "Ge -0.64 1.81 3.50", "Ge -3.52 1.81 0.61", "Ge -2.16 -2.81 2.13", "Ge 2.19 -1.15 3.34", "Ge -3.35 -1.15 -2.21", "Ge -2.02 3.17 1.99"]}, "warnings_in_any_run_including_those_set_aside": {"cutoff_below_recommended": "The cutoff of 420 eV is below the recommended 500 eV.", "changed_spin": "The magnetic moment of an atom or the cell changed by 0.1 Bohr magnetons between two SCF runs.", "lost_moment": "An atom or the cell lost its initial magnetic moment.", "neb_electronic_states": "The barrier may be based on energies from two different electronic states.", "neb_end_point": "The last end point is at least 0.018 eV higher than another geometry on the same side of the energy maximum, so the barrier from this end point is underestimated.", "barrier_in_doubt": "The path is highest at an end point, so it has no barrier, to the accuracy of force_tolerance."}, "run_times": ["a first look at one charge, with several r²SCAN relaxations side by side, in our DFT code (65 atoms): 1,070 s on 16 vCPUs (AMD EPYC).", "a stretch of the search, which is many r²SCAN relaxations and elastic bands, in our DFT code, 11 runs (65 to 217 atoms): 2,833 to 9,765 s each on 32 vCPUs (AMD EPYC, Intel Xeon).", "r²SCAN single point, in our DFT code, 2 runs (65 atoms): 60 to 72 s each on 16 vCPUs (AMD EPYC).", "r²SCAN single point, at the higher cutoff and on the finer mesh, in our DFT code, 4 runs (217 atoms): 571 to 727 s each on 32 vCPUs (AMD EPYC).", "relaxations in r²SCAN and then in HSE06, in our DFT code, 2 runs (65 atoms): 943 to 1,011 s each on 16 vCPUs (AMD EPYC).", "elastic bands in r²SCAN and then in HSE06, with their ends' relaxations, in our DFT code, 2 runs (65 atoms): 1,911 to 3,140 s each on 32 vCPUs (AMD EPYC).", "HSE06 single point, in our DFT code (65 atoms): 594 s on 16 vCPUs (AMD EPYC)."]}